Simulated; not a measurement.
{"formula": "TmCuS2", "space_group": "Pnma", "property": "elastic stiffness", "method": {"name": "r²SCAN, from the stresses under strains of about 1% with the atoms relaxed, at 0 K", "program": "our DFT code", "known_error": "In our tests of r²SCAN on semiconductors and insulators without moments, the bulk modulus was typically 6% from the measured one (167 crystals), and the shear modulus 4%, mostly too high (57)."}, "notes": ["The constants are the independent ones, in Voigt's notation, with x along a and y in the plane of a and b.", "The first three moduli are a polycrystal's, as Hill's means of Reuss's and Voigt's bounds, and they give the sound speeds and the Debye temperature. The hydrostatic bulk modulus is a single crystal's, in the limit of zero pressure. The minimum conductivity is Cahill's estimate of what vibrations alone would carry in the same solid fully disordered, at high temperature, and isn't the crystal's.", "An elastically stable crystal can still have unstable vibrations.", "With 4f held in the core, any softening from those electrons' order or their response to a strain is left out. In our tests on 19 such crystals of trivalent lanthanides, eight of them elements, the bulk modulus was typically 4% from the measured one.", "The remaining notes are on the crystal's structure and ground state.", "Tm is calculated as trivalent, with its 4f electrons held in the core, so their moment and levels are left out. Its PAW file is pslibrary's, regenerated with an added f projector that was set by agreement with VASP.", "Tm's empty 4f level may really lie below the conduction band, and narrow the gap.", "r²SCAN puts Cu's and Ag's filled d levels too high, so such a compound's gap is typically 0.6 to 1.1 eV too narrow, and can close."], "values": {"bulk_modulus_GPa": 81.4, "shear_modulus_GPa": 36.3, "young_modulus_GPa": 94.9, "poisson_ratio": 0.31, "elastically_stable": true, "elastic_constants_GPa": {"C11": 119, "C12": 49.6, "C13": 63.2, "C22": 142, "C23": 51.7, "C33": 144, "C44": 28.6, "C55": 47.0, "C66": 29.8}, "density_g_per_cm3": 6.17, "hydrostatic_bulk_modulus_GPa": 81.1, "bulk_modulus_bounds_GPa": [81.1, 81.7], "shear_modulus_bounds_GPa": [35.4, 37.2], "universal_anisotropy_index": 0.25, "bulk_over_shear_modulus": 2.24, "young_moduli_along_x_y_z_GPa": [85.8, 116, 106], "linear_compressibilities_along_x_y_z_per_TPa": [4.93, 4.11, 3.29], "longitudinal_sound_speed_km_per_s": 4.59, "transverse_sound_speed_km_per_s": 2.43, "mean_sound_speed_km_per_s": 2.71, "debye_temperature_K": 298, "minimum_lattice_thermal_conductivity_W_per_m_K": 0.71}, "structure": {"cell": {"a": 13.209, "b": 3.896, "c": 6.201}, "sites": [["Tm", "4c", 0.1341, 0.25, -0.0004], ["Cu", "4c", 0.455, 0.25, 0.1201], ["S", "4c", 0.2948, 0.25, 0.2607], ["S", "4c", 0.4601, 0.25, 0.7425]], "relaxed_in": "r²SCAN", "starting_structure": "a measured one from the Crystallography Open Database"}, "ground_state": {"method": "r²SCAN", "program": "our DFT code", "energy_above_hull_meV_per_atom": 0, "magnetic_order_without_4f_moments": "none"}, "run_times": {"this_property": ["Our DFT code, r²SCAN relaxation in a fixed cell for the elastic constants, 7 runs (16 atoms, 64 k-points): from 14 s (3 steps) to 25 s (5 steps) on 16 vCPUs (AMD EPYC), summing to 2.3 min."]}}